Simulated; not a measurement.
{"formula": "Ni2GaSe2S", "space_group": "Cc", "property": "lattice thermal conductivity", "of": {"temperature_K": 600}, "method": {"name": "the phonons' Boltzmann equation with three-phonon, four-phonon and isotope scattering but none by electrons or spins, and wave-like tunnelling between branches, on forces from r²SCAN", "program": "The DFT code, phono3py 4.13 and FourPhonon 1.3, with our own scripts for the force constants", "known_error": "In our tests near 300 K, some in PBEsol, crystals that were too anharmonic for this method or had imaginary modes came out at 0.3 to 4 times the measured value."}, "notes": ["Se and S are ordered here on sites with like surroundings, over which a real sample may mix them at random. The conductivity is the ordered model's. Scattering by disorder is left out, so the disordered alloy's may be several times lower, above all where it mixes unlike masses.", "The forces are those of the antiferromagnetic state that was calculated, at 0 K. Heat that the spins carry is left out, and so is their scattering of phonons. That scattering would lower the lattice's part, above all where the spins are disordered. In r²SCAN the crystal has no gap, or one of under 0.1 eV. Heat that electrons carry, which is most of a good metal's, is left out, and so is their scattering of phonons. In our test, InAs, InSb and black phosphorus, whose calculated gaps are under 0.1 eV, came within 13% of their measured conductivities. Cu, TiC and θ-TaN came within 15% of the lattice's part in published calculations that have that scattering, but W was 4 times as high. Al was about 2 to 3.5 times as high as published even without it. TiN, HfN, TaC and NbC, which were checked for their high values, were 4 to 9 times as high as published lattice parts.", "An element's sites are numbered in the order in which the structure lists them.", "The supercells' electrons are smeared by 0.2 eV, which weakens any anomaly that comes from the Fermi surface.", "Wavevectors q are in the reciprocal axes of the conventional cell.", "The remaining notes are on the crystal's structure and ground state.", "r²SCAN can give a metal moments that are too large, or that the real one lacks, and can choose the wrong order."], "caution": "Some of these results are doubtful; see the notes after them.", "structure": {"cell": {"a": 6.968, "b": 11.283, "c": 6.484, "beta": 112.04}, "sites": [["Ni", "4a", 0, 0.0624, 0], ["Ni", "4a", 0.0167, 0.2248, 0.5195], ["Ga", "4a", 0.0077, 0.4118, 0.0106], ["Se", "4a", 0.3703, 0.0926, 0.1054], ["Se", "4a", 0.375, 0.2628, 0.623], ["S", "4a", 0.3606, 0.4187, 0.1262]], "relaxed_in": "r²SCAN", "starting_structure": "a calculated one from the Open Quantum Materials Database"}, "values": {"conductivity_W_per_m_K": null}, "ground_state": {"method": "r²SCAN", "program": "dft", "energy_above_hull_meV_per_atom": 71, "magnetic_order": "antiferromagnetic"}, "notes_on_the_results": {"notes": ["The conductivity isn't settled, since in displacements as large as thermal motion's at 600 K the cubic forces are 30.3% of the harmonic ones, and we trust force constants of the lattice at rest only up to 30%. Its phonons' widths are on average 3.6% of their frequencies. The fitted force constants give no imaginary phonon.", "The solution itself came to 2.37 W/(m K), as a mean over directions. That and the figures below may be far off, and count as no values. In our tests, crystals that were too anharmonic mostly came out at 0.4 to 0.9 times their measured conductivities, but CuI at 4 times. The force constants were fitted to the forces in 142 randomly displaced supercells, without the long-range forces of Born charges, which need a gap.", "By direction, the solution came to 2.56 W/(m K) along a, 2.17 along b and 2.55 along c, and its principal values are 2.17, 2.22 and 2.71. The lowest lies along b.", "The heat capacity is 2.06 MJ/(m³ K). In displacements as large as classical thermal motion's, the cubic forces are 30% of the harmonic ones. The strongest bonds set that figure, which says little of a loosely held atom. Over all the modes, most of which carry little heat, the phonons' widths are on average 3.6% of their frequencies, and would be 2.3% without four-phonon scattering. Four-phonon collisions make 16% of the scattering of those that carry the heat.", "Half of the heat is carried by phonons below 42 cm⁻¹, and nine tenths below 103, in a spectrum that reaches 371 and whose widest gap runs from 256 to 310. Half is carried by free paths of over 26 nm, in modes that hold 0.80% of the heat capacity. Half is carried by phonons that are faster than 2.4 km/s, and half by those that live longer than 9.7 ps. These medians follow whichever modes still carry the heat, so more scattering can raise them.", "By frequency, in steps of 20 cm⁻¹ from zero, the shares of the heat are 12, 34, 27, 11, 6, 5 and 3%, with 3% above 140. By branch, counted from the lowest at each wavevector, the first 6 carry 24, 26, 27, 4, 2 and 1%, and the other 30 together 16%.", "These are the 8 modes with the largest shares of the heat on this mesh of 810 wavevectors, each with its number of equivalent wavevectors, its frequency, speed and lifetime, and their joint share: branch 3 at q = (0, 0, 1/9), ×2, 28 cm⁻¹, 4.5 km/s, 46 ps, 3.5%; branch 3 at q = (0, 1/5, 1/9), ×4, 36 cm⁻¹, 4.2 km/s, 24 ps, 2.7%; branch 3 at q = (1/9, 0, 0), ×2, 28 cm⁻¹, 4.9 km/s, 29 ps, 2.4%; branch 3 at q = (1/9, 1/5, 0), ×4, 37 cm⁻¹, 4.5 km/s, 17 ps, 2.2%; branch 3 at q = (0, 1/5, 0), ×2, 26 cm⁻¹, 4.3 km/s, 28 ps, 2.0%; branch 3 at q = (1/9, 1/5, −1/9), ×4, 42 cm⁻¹, 4.6 km/s, 12 ps, 1.6%; branch 2 at q = (0, 0, 1/9), ×2, 13 cm⁻¹, 2.3 km/s, 71 ps, 1.4%; branch 1 at q = (1/9, 1/5, 0), ×4, 17 cm⁻¹, 2.8 km/s, 27 ps, 1.4%. The modes nearest Γ also stand for the longer waves that the mesh misses, so their shares, and those of the lowest frequencies, depend on the mesh. The four-phonon rates are sampled at random, so the lifetime and share of a mode that is scattered mostly that way can be far off.", "It would be 18% higher without four-phonon scattering, 1% higher with one isotope of each element, and the same by relaxation times. Tunnelling between modes gives 10% of it, or 0.23 W/(m K), which is left out of the shares of the heat above. Our own correction for the longest sound waves, which phono3py's mesh samples poorly, gives 12% of the conductivity. In grains of 100 nm, whose walls scatter every phonon, it is 1.77 W/(m K), or 75% as much. That includes 0.23 W/(m K) of tunnelling, which was calculated again with the walls' scattering added to the modes' widths. Of the heat in those grains, tunnelling aside, half is carried below 51 cm⁻¹ and nine tenths below 113, and the lowest three branches carry 69%. With tunnelling, the conductivity within such a grain is 1.99 W/(m K) along a, 1.64 along b and 1.85 along c. Tunnelling isn't calculated again for the mean values without four-phonon scattering and with one isotope of each element, but is held at 0.23 W/(m K).", "By the fitted force constants, the lowest optical mode at Γ is 59 cm⁻¹, moving the atoms mostly along a, with 38% of its kinetic energy on Se (24% on Se2 and 15% on Se1), 34% on Ni (17% on Ni2 and 17% on Ni1) and 20% on Ga; and the lowest mode of the waves that double the cell, at q = (0, 0, 1/2), is 44 cm⁻¹, moving the atoms mostly along a, with 39% of its kinetic energy on Se (22% on Se2 and 17% on Se1), 34% on Ni (18% on Ni1 and 15% on Ni2) and 18% on Ga. A mode can be low because its atoms are heavy, so these shares needn't show which atom is held most loosely.", "A separate calculation of its harmonic spectrum, by frozen waves, found no imaginary mode at its own wavevectors.", "The remaining notes are on the crystal's structure and ground state.", "The ground state's bands, in r²SCAN, touch or overlap only slightly, and that functional can close a real gap."]}, "run_times": {"this_property": ["Drawing of randomly displaced supercells: 2 s on 4 vCPUs (Intel Xeon).", "r²SCAN single point, 146 runs (spin-polarised): from 59 s (36 atoms, 24 k-points) to 8.2 min (60 atoms, 72 k-points) on 16 vCPUs, summing to 7.6 h.", "phono3py and FourPhonon, phonon Boltzmann transport with three-phonon scattering and randomly sampled four-phonon processes, after a fit of force constants to given forces (12 atoms, 810 three-phonon q-points): 6.6 min on 16 vCPUs (Intel Xeon).", "Together these used 123 vCPU-hours."]}}